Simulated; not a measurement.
{"formula": "Cu3GaAl2Se6", "space_group": "C2", "property": "point defect", "of": {"defect": "Al on Ga's site"}, "method": {"name": "r²SCAN supercell at one k-point, searched from several starting structures in PBEsol, corrected for its size, and set against HSE06's band edges", "program": "VASP 6.6.1, with our DFT code for the band edges and the permittivity, and pydefect 0.10.1 for the correction", "known_error": "This sort of defect wasn't checked systematically, but donors' levels deeper than 0.1 eV were 0.4 eV from measured ones on average, and anion vacancies' 0.6 eV; formation energies were 0.5 eV off for Schottky and Frenkel pairs, nearly all in halides, and a like calculation of neutral oxygen vacancies was 0.8 eV off."}, "notes": ["Charges from +2 to −2 were calculated, in a supercell of 72 atoms whose images lie 11.1 Å apart. There, at one mean-value k-point, away from Γ, VASP relaxed twelve defect structures with PBEsol, and then, with r²SCAN, the best at each charge that the defect held. A relaxation stops, often at its first step in the second functional, once it is predicted to gain under 4 meV more in the first or 8 meV in the second, and that gain is counted. One that runs out of steps may have up to 50 meV left. The size correction (after Kumagai and Oba) uses a static permittivity of 9.6 to 10.1 by axis.", "An electron that might trap itself beside it wasn't sought. Only the nearest neighbours are listed, so longer bonds may be left out.", "The remaining notes are on the crystal's structure and ground state.", "r²SCAN puts Cu's and Ag's filled d levels too high, so such a compound's gap is typically 0.6 to 1.1 eV too narrow, and can close."], "structure": {"cell": {"a": 7.919, "b": 11.061, "c": 12.521, "beta": 108.43}, "sites": [["Cu", "2a", 0, 0, 0], ["Cu", "2b", 0, 0.2517, 0.5], ["Cu", "4c", 0.1665, 0.5008, 0.3336], ["Cu", "4c", 0.1666, 0.75, 0.8328], ["Ga", "4c", 0.1668, 0.2505, 0.8337], ["Al", "2a", 0, 0.5005, 0], ["Al", "2b", 0, 0.7507, 0.5], ["Al", "4c", 0.1669, 1.0006, 0.3334], ["Se", "4c", 0.0822, 0.6245, 0.1665], ["Se", "4c", 0.0814, 0.8758, 0.6656], ["Se", "4c", 0.0834, 0.3765, 0.6662], ["Se", "4c", 0.0845, 0.1244, 0.1669], ["Se", "4c", 0.25, 0.3762, 0.0013], ["Se", "4c", 0.2495, 0.626, 0.5011]], "relaxed_in": "r²SCAN", "starting_structure": "a guess, made by putting other elements into another crystal's structure, and relaxing or resizing it with learned potentials"}, "values": {"host_band_gap_eV": 1.91, "stable_charges": [0], "transition_levels": [], "formation_energy_with_fermi_level_at_valence_band_top_eV": {"0": -0.02}, "formation_energy_with_fermi_level_in_mid_gap_eV": -0.02, "growth_for_these_energies": {"favours_the_defect": "most", "chemical_potentials_from_elements_at_0_K_eV": {"Al": -2.51, "Ga": -1.8}, "in_equilibrium_with": ["solid CuAlSe₂ from the Materials Project"]}}, "ground_state": {"method": "r²SCAN", "program": "our DFT code", "energy_above_hull_meV_per_atom": 1, "magnetic_order": "none"}, "notes_on_the_results": {"notes": ["Aligned by the mean electrostatic potential, HSE06's valence-band top lies 0.66 eV below r²SCAN's, and its conduction-band bottom 0.14 eV above r²SCAN's, whose gap is 1.12 eV with the supercell's settings. Unless it is said below, a deep level stays put while those edges move, so its depth changes by that edge's shift.", "The defect is neutral at every Fermi level, with no level in the gap.", "At a charge of 0, it has 4 Se at 2.40 Å, where Ga had 4 Se at 2.43 Å.", "When neutral it costs about nothing, so it mixes freely with the host."]}, "run_times": {"this_property": ["Our DFT code, r²SCAN single point (24 atoms, 24 k-points): 23 s on 4 vCPUs (AMD EPYC).", "Our DFT code, HSE06 single point with band energies (24 atoms, 45 k-points, bands at 1 k-point): 8.0 min on 32 vCPUs (AMD EPYC).", "Our DFT code, r²SCAN single point with band energies (24 atoms, 45 k-points, bands at 4 k-points): 18 s on 16 vCPUs (AMD EPYC).", "Our DFT code, r²SCAN DFPT Γ-point phonons, permittivity and Born charges with their ground state (24 atoms, 45 k-points, 192-point k-mesh for the density and further k-points of its own for the field's response): 12 min on 16 vCPUs (AMD EPYC).", "pydefect, finite-size charge corrections, 11 runs: 2 to 4 s each on 4 vCPUs (AMD EPYC), summing to 36 s.", "Its runs, timed or not, include those on the perfect crystal, and any on an element, but not those behind its hull of competing phases."]}}